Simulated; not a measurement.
{"formula": "Zr5Ga", "space_group": "P4/mmm", "property": "optical response and colour of a metal", "method": {"name": "r²SCAN", "program": "dft", "known_error": "In our tests on 21 metals, its reflectance near 633 nm missed the measured one by 4 percentage points in the median, but by 19 to 28 in copper, TiN and AuAl₂, and in an earlier test by 38 in VN."}, "notes": ["The spectrum is that of independent particles, without local fields or spin–orbit coupling. The free electrons' damping isn't calculated, but taken as 0.1 eV. The transitions between bands are smeared by 0.1 eV, and their lifetimes, which would smooth peaks and dips, are left out.", "A reflectance is a flat surface's at normal incidence, and the colour is that of its mirror reflection in daylight. They and ε are means over polarisations. The film is free-standing and has that mean ε, and the sunlight is AM1.5G. The sphere is far smaller than the wavelength, and a value for a range is a mean over photon energy. The dip is the lowest clear local minimum from 390 to 750 nm, and its place is only rough.", "The lowest plasmon is taken as the first energy at which ε₁ rises through zero with an ε₂ under 2, or under 5 if that zero is sharp. The strongest peak of energy loss can lie far higher. Over 8 eV ε₁ often grazes zero, so the plasmon can be many eV wide, and another zero could have counted. Its energy hasn't been tested against measurement."], "caution": "The crystal's structure or ground state is in some doubt; see the notes after the results.", "values": {"unscreened_plasma_energy_of_free_electrons_eV": 4.25, "least_unscreened_plasma_energy_over_polarisations_eV": 3.19, "polarisation_of_plasmon_and_onset": "across c", "lowest_plasmon_eV": 16.48, "interband_onset_eV": null, "reflectance_percent": {"450 nm": 50, "550 nm": 55, "633 nm": 59, "650 nm": 61}, "permittivity_at_633_nm": {"ε1": -5.1, "ε2": 20}, "dip_in_reflectance": {"wavelength_nm": 460, "reflectance_percent": 49}, "interband_ε2": {"0.5 eV": 80, "0.75 eV": 55, "1 eV": 39, "1.25 eV": 32, "1.5 eV": 27, "2 eV": 20, "3 eV": 17, "5 eV": 7.7}, "plasmonic_quality_−ε1/ε2_at_633_nm": 0.25, "colour_CIELAB": {"L*": 79, "a*": 0, "b*": 5, "C*": 5}, "sunlight_absorbed_by_an_opaque_piece_percent": 38, "daylight_through_a_10_nm_film_percent": 23, "width_of_hyperbolic_range_eV": 0.0, "absorption_of_a_small_sphere_in_water_um2_per_um3": {"400 to 700 nm": 15, "700 to 1350 nm": 4.6}, "mean_interband_ε2_from_800_to_2500_nm": 43}, "structure": {"cell": {"a": 3.196, "c": 12.864}, "sites": [["Zr", "1a", 0, 0, 0], ["Zr", "2g", 0, 0, 0.3542], ["Zr", "2h", 0.5, 0.5, 0.1763], ["Ga", "1d", 0.5, 0.5, 0.5]], "relaxed_in": "r²SCAN", "starting_structure": "a calculated one from the Alexandria database"}, "ground_state": {"method": "r²SCAN", "program": "dft", "energy_above_hull_meV_per_atom": 115, "magnetic_order": "none"}, "notes_on_the_results": {"notes": ["The free electrons' plasma energy is 4.25 eV (4.7 across c and 3.2 along c). The plasmon is given for light polarised across c, where the crystal conducts best. That polarisation's ε₁ first rises through zero at 2.63 eV, but with an ε₂ of 15 that is too damped to count as a plasmon. The lowest zero that is sharp, or has little loss, is the plasmon at 16.48 eV.", "For light polarised across c, the ε₂ of the transitions between bands is already over 1 at 0.3 eV, the lowest energy that is looked at, so no onset is given. A clear window, in which it stays under 1 just above the plasmon, is looked for only where the plasmon lies under 5 eV.", "At 633 nm, depending on the polarisation, it reflects 58% across c and 61% along c, a contrast of 3 points.", "The absorption of a small sphere of it in water has no strong, clear peak between 0.5 and 5 eV, but rises to 63 μm² per μm³ by 5 eV. The sphere's plasmon needs ε₁ near −3.5 and a small ε₂.", "From 2.64 eV to 2.82 eV, ε₁ is negative for one polarisation and positive for another. But to count as hyperbolic it has to be larger in size than ε₂ in both, and no such range is 0.05 eV wide. Within that stretch it comes nearest at 2.72 eV, where ε is 0.82 + 16i across c and −0.75 + 15i along c.", "The remaining notes are on the crystal's structure and ground state.", "Another structure of this formula, one from Alexandria in space group Cmmm, lies 45 meV per atom below the crystal."]}, "run_times": {"this_property": ["r²SCAN single point with independent-particle optics (6 atoms, 484 k-points, 242-point k-mesh for the optics, 102 bands, k·p interpolation between the k-points): 83 s on 4 vCPUs (Intel Xeon)."]}}